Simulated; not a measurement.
{"formula": "CaCO3", "space_group": "R-3c", "property": "effective masses", "method": {"name": "r²SCAN without spin–orbit coupling or phonons, as the bare bands' conductivity masses, averaged over each edge's carriers at 300 K", "program": "The DFT code and BoltzTraP2 26.3.1", "known_error": "We have no test on bands as narrow as its holes', whose masses depend strongly on the functional, and whose real carriers often hop as small polarons, while in our tests the electrons' masses of 12 semiconductors were 8% off HSE06's."}, "notes": ["A carrier's mass is the harmonic mean over directions.", "The distance to the next band is the least at one k-point, among the states within 0.1 eV of the edge.", "Coordinates of k are in the reciprocal axes of the conventional cell.", "The remaining notes are on the crystal's structure and ground state.", "The gap in r²SCAN is typically 20 to 30% too narrow, by our tests."], "structure": {"cell": {"a": 5.003, "c": 16.966}, "sites": [["Ca", "6b", 0, 0, 0], ["C", "6a", 0, 0, 0.25], ["O", "18e", 0.2571, 0, 0.25]], "relaxed_in": "r²SCAN", "starting_structure": "a calculated one from the Materials Project"}, "values": {"electron_mass_mₑ": 2.1, "electron_masses_by_direction_mₑ": {"in the ab plane": 2.2, "along c": 1.9}, "electron_density_of_states_mass_mₑ": 3.4, "effective_density_of_conduction_states_at_300_K_per_cm3": 1.6e+20, "conduction_bottom_at": "near k = (0, 0, 1.07)", "distance_to_the_next_conduction_band_eV": 0.0, "hole_mass_mₑ": 3.3, "hole_masses_by_direction_mₑ": {"in the ab plane": 2.6, "along c": 7.5}, "hole_density_of_states_mass_mₑ": 8.6, "effective_density_of_valence_states_at_300_K_per_cm3": 6.3e+20, "valence_top_at": "zone-boundary point k = (0, 0.5, 1)", "distance_to_the_next_valence_band_eV": 0.04}, "ground_state": {"method": "r²SCAN", "program": "dft", "energy_above_hull_meV_per_atom": 0, "magnetic_order": "none"}, "notes_on_the_results": {"notes": ["The remaining notes are on the crystal's structure and ground state.", "The crystal's relaxation began in space group P2_1/c with 20 atoms in the primitive cell, and ended within 0.03 Å of the higher symmetry of space group R-3c."]}, "run_times": {"this_property": ["r²SCAN single point with band energies, 4 runs (10 atoms, 108 k-points): from 4 s (bands at 1 k-point) to 12 s (bands at 134 k-points) on 4 vCPUs (AMD EPYC), summing to 32 s.", "r²SCAN single point with band energies, 3 runs (10 atoms, 108 k-points): from 10 s (bands at 287 k-points) to 13 s (bands at 320 k-points) on 16 vCPUs (AMD EPYC), summing to 33 s.", "BoltzTraP2, band interpolation and Boltzmann transport (10 atoms, 4 bands, 453 irreducible k-points): 37 s on 4 vCPUs (AMD EPYC).", "Together these used 13 vCPU-minutes."]}}